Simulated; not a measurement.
{"formula": "Ag3At2Cl", "space_group": "Imm2", "property": "refractive index and optical absorption", "method": {"name": "r²SCAN with spin–orbit coupling, by independent particles, with the shift that would give HSE06's gap without the coupling, and without excitons, local fields or phonons", "program": "dft", "known_error": "In our tests it missed 15 measured gaps of compounds of Tl, Pb or Bi by 0.4 eV on average, mostly too low, and eight refractive indices were 4% too high."}, "notes": ["Each transition is smeared by 0.1 eV, which limits how well an onset is placed.", "The remaining notes are on the crystal's structure and ground state.", "Nearly all the compounds of At from which the hull is built are copies of like elements' compounds, so a missing competing phase is likelier than usual.", "Spin–orbit coupling, left out unless a result names it, is strong in At. In our r²SCAN tests it raised four astatides' formation energies by 0.2 eV per At atom, lowered KAtF₄'s by as much, and narrowed the astatides' gaps by up to 0.9 eV.", "The ground state's two gaps alone don't show whether spin–orbit coupling has inverted the bands.", "r²SCAN+rVV10 puts Cu's and Ag's filled d levels too high, so such a compound's gap is typically 0.6 to 1.1 eV too narrow, and can close.", "With spin–orbit coupling a gap in r²SCAN+rVV10 is usually too narrow, unless the bands are inverted, so it needn't be nearer the real one than the gap without."], "caution": "Some of these results are doubtful; see the notes after them.", "structure": {"cell": {"a": 5.366, "b": 14.217, "c": 4.517}, "sites": [["Ag", "2a", 0, 0, 0], ["Ag", "4d", 0, 0.3461, 0.2665], ["At", "4d", 0, 0.1523, 0.4921], ["Cl", "2b", 0, 0.5, 0.5784]], "relaxed_in": "r²SCAN+rVV10", "starting_structure": "a guess, made by putting other elements into another crystal's structure, with its cell estimated from like compounds, by learned potentials and a fit to DFT's volumes"}, "values": {"refractive_index_at_long_wavelengths": 2.57, "electronic_permittivity": 6.61, "refractive_index_at_589_nm": 2.76, "refractive_index_at_589_nm_by_polarisation": {"along a": 2.83, "along b": 2.85, "along c": 2.59}, "birefringence_at_long_wavelengths": 0.123, "birefringence_at_589_nm": 0.259, "abbe_number": null, "onset_of_direct_absorption_at_1_per_μm_eV": 1.36, "onset_above_band_gap_eV": 0.55, "onset_of_direct_absorption_at_10_per_μm_eV": 2.81, "direct_absorption_at_589_nm_per_μm": 5.8, "efficiency_of_an_ideal_solar_cell_0.5_μm_thick_by_direct_absorption_percent": 16.3}, "ground_state": {"method": "r²SCAN+rVV10", "program": "dft", "energy_above_hull_meV_per_atom": 54, "magnetic_order": "none"}, "notes_on_the_results": {"notes": ["Every transition is moved up by 0.48 eV, which without the coupling would make the least direct gap 1.76 eV, as in HSE06. The coupling narrows r²SCAN's least direct gap by 0.49 eV, to 0.78 eV, which the shift makes 1.27 eV. It narrows r²SCAN's band gap by 0.39 eV, and the same change turns the 1.21 eV in HSE06 into 0.82 eV.", "Some polarisation reaches 1 per μm at 1.32 eV, and at 1.52 eV all of them do, a spread of 0.21 eV. By axis, it is first reached at 1.52 eV along a, 1.35 eV along b and 1.32 eV along c.", "Up to 8 eV, the mean ε₂, smoothed by 0.1 eV, has peaks of 6.7 at 4.0 eV and 6.0 at 6.9 eV.", "Light of 589 nm lies above the direct gap, so the index there is the real part of a complex one, which we haven't tested and which can change fast with the wavelength. The mean index rises by 0.0275 from 656 to 486 nm, for an Abbe number of 63.9, which doesn't count, since the crystal absorbs at or near those wavelengths.", "Sunlight (AM1.5G) offers 53.3 mA/cm² above the band gap of 0.82 eV, of which a film 500 nm thick on a mirror, with no reflection at its front, absorbs 33.8 by direct transitions. With only the radiative loss of a perfect absorber with that gap, a film's efficiency would be 16.3%. With so indirect a gap a real film also absorbs with a phonon's help, as silicon does, and could be far more efficient.", "Without the coupling, by the same functional and shift, absorption would reach 1 per μm at 1.90 eV, which is 0.69 eV above its band gap of 1.21 eV; the spread between polarisations would be 0.35 eV; at 589 nm the absorption would be 2.5 per μm and the index 2.74; a film's efficiency would be 14.5%.", "The coupling could be strong enough here to have inverted the bands, which this crystal's symmetry wouldn't show. If it has, this isn't an ordinary insulator's spectrum.", "HSE06's own gap with the coupling is 0.71 eV, where this spectrum takes 0.82.", "The remaining notes are on the crystal's structure and ground state.", "The crystal's relaxation moved far from the starting structure."]}, "run_times": {"this_property": ["r²SCAN single point, 2 runs (6 atoms): 15 s (64 k-points) and 33 s (240 k-points) on 4 vCPUs (Intel Xeon).", "r²SCAN single point with band energies, 2 runs (6 atoms, 144 k-points): 9 s (bands at 8 k-points) and 1.8 min (bands at 147 k-points) on 4 vCPUs.", "HSE06 single point with band energies (6 atoms, 100 k-points, bands at 2 k-points): 61 s on 16 vCPUs (Intel Xeon).", "r²SCAN+SOC single point with band energies (6 atoms, 120 k-points, with a search for the band edges over many further k-points): 1.9 min on 16 vCPUs (Intel Xeon).", "r²SCAN+SOC ground state and band symmetries (6 atoms, 6×6×6 k-mesh): 75 s on 16 vCPUs (Intel Xeon).", "r²SCAN+SOC single point with independent-particle optics (6 atoms, 243 k-points, 6,561-point k-mesh for the optics, 64 empty bands): 27 min on 32 vCPUs (Intel Xeon).", "r²SCAN single point with independent-particle optics (6 atoms, 243 k-points, 6,561-point k-mesh for the optics, 32 empty bands): 7.8 min on 16 vCPUs (Intel Xeon).", "r²SCAN single point with independent-particle optics (6 atoms, 200 k-points, 32 empty bands, k·p interpolation between the k-points): 13 min on 4 vCPUs (Intel Xeon).", "Together these used 19 vCPU-hours."]}}